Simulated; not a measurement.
{"formula": "K4Na2Fe(HF2)3F6", "space_group": "P2", "property": "orbital make-up of the electronic states", "method": {"name": "r²SCAN+U (U = 2.5 eV on Fe), with Löwdin's projections of the states", "program": "our DFT code", "known_error": "In our tests on eleven compounds of Cr to Ni, VASP's U, which acts on other orbitals than our DFT code's, gave the d states 1 to 9 points more of the valence edge, in one made the lowest empty state another band's, and moved the d states' centre up by up to 0.4 eV and the anion's p down by up to 0.6 in the five where those were compared, while another choice of orbitals often changes a share by 10 to 60% of itself."}, "notes": ["Our DFT code projects the states on free atoms' orbitals, made orthogonal by Löwdin's method, and our own script averages over energy, so counts and shares are approximate.", "A shell's centre is the mean energy of the middle 80% of its filled states, over all its element's atoms, and its marks are the means around their 10% and 90% points. Its count includes its share of the bonds, so a formally empty shell has one too.", "What a shell has below the lowest energy that is counted, as in the 2s bands of N, O and F, is left out, so its count can be short.", "Energies are from the valence-band top, and states are counted down to −12 eV, or −17 for K 3p. A shell may have gaps between its marks, so its centre is a mean and needn't be a level. Weight in a distant band can pull a mark far out, and the centre too.", "The U lowers the filled states of the shell that it acts on and raises the empty ones, so these figures depend on its size.", "The shares of the highest filled and the lowest empty state are means over any states that are degenerate with them. Those within 0.3 eV can differ, since a flatter band nearby can outweigh that state.", "The rest of the states lies in shells that aren't named, such as most elements' outer s, or in no orbital, as between the atoms. Most metals' empty p shells aren't projected on, so their neighbours' counts and shares take in part of that weight.", "The remaining notes are on the crystal's structure and ground state.", "In our tests on five chlorides and bromides, the gap in r²SCAN with a U was up to 1.5 eV too narrow. We have tested no fluoride, whose gap may be several eV too narrow.", "r²SCAN+U can choose the wrong magnetic order, or give one to a crystal that really has none."], "caution": "The crystal's structure or ground state is in some doubt; see the notes after the results.", "values": {"filled_shells": {"K 3p": {"electrons_per_atom": 6.0, "centre_eV": -10.36, "lower_mark_eV": -10.4, "upper_mark_eV": -10.3}, "Fe 3d": {"electrons_per_atom": 5.5, "centre_eV": -4.96, "lower_mark_eV": -6.0, "upper_mark_eV": -1.0}, "H 1s": {"electrons_per_atom": 0.3, "centre_eV": -5.8, "lower_mark_eV": -5.9, "upper_mark_eV": -5.7}, "F 2p": {"electrons_per_atom": 5.7, "centre_eV": -1.91, "lower_mark_eV": -4.3, "upper_mark_eV": -1.1}}, "shares_within_0.3_eV_of_the_valence_band_top_percent": {"F 2p": 72, "Fe 3d": 26, "the rest": 2}, "shares_within_0.3_eV_of_the_conduction_band_bottom_percent": {"Fe 3d": 92, "F 2p": 8, "the rest": 1}, "shares_of_the_highest_filled_state_percent": {"F 2p": 73, "Fe 3d": 26, "the rest": 1}, "shares_of_the_lowest_empty_state_percent": {"Fe 3d": 92, "F 2p": 7, "the rest": 1}, "other_spins_edge_below_the_valence_band_top_eV": 0.9, "other_spins_edge_above_the_conduction_band_bottom_eV": 2.93, "top_and_bottom_have_opposite_spins": true}, "structure": {"cell": {"a": 5.8, "b": 5.936, "c": 8.403, "beta": 94.08}, "sites": [["K", "2e", 0.0661, 0, 0.7619], ["K", "2e", 0.4795, 0.4865, 0.2656], ["Na", "1a", 0, 0.5109, 0], ["Na", "1d", 0.5, 0.9872, 0.5], ["Fe", "1b", 0, 0.4903, 0.5], ["H", "1c", 0.5, 0.2629, 0], ["H", "2e", 0.3618, 0.893, 0.1283], ["F", "2e", -0.0005, 0.4892, 0.7315], ["F", "2e", 0.237, 0.719, 0.5135], ["F", "2e", 0.2372, 0.2587, 0.5119], ["F", "2e", 0.2511, 0.7947, 0.0381], ["F", "2e", 0.3038, 0.2797, 0.9844], ["F", "2e", 0.4614, 0.9775, 0.2361]], "relaxed_in": "r²SCAN+U (U = 2.5 eV on Fe)", "starting_structure": "a calculated one from the Materials Project"}, "ground_state": {"method": "r²SCAN+U", "program": "our DFT code", "energy_above_hull_meV_per_atom": 21, "magnetic_order": "ferromagnetic", "kind_of_order_is_decided_in_this_method": false}, "notes_on_the_results": {"notes": ["The highest energy at which K 3p holds most of the states is −10.25 eV, and the next band begins 4.10 eV above that.", "The remaining notes are on the crystal's structure and ground state.", "The magnetic order is undecided, since the lowest states are too close to rank with confidence.", "The gap depends on the order: in r²SCAN+U and on the same k-points, another state, with opposed spins and no net moment, has a gap that is 0.11 eV wider."]}, "run_times": {"this_property": ["Our DFT code, r²SCAN+U single point with density of states (22 atoms, 75 k-points, 700-point k-mesh for the density of states, spin-polarised): 3.5 min on 16 vCPUs (Intel Xeon)."]}}